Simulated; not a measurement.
{"step": "AlI3* → AlI2* + I*", "covered_by": "I*, 6 in the cell, or 5.2 a nm²", "face": "Al₃Sc(111)", "about": "Part of a network of reactions for the thermal atomic layer deposition of Al3Sc on itself. The slab was cut from the crystal at rev-vdW-DF2's lattice (a = 4.094 Å), and is 7.3 Å thick, with its lowest 50% of atoms held and Al and Sc outermost. In rev-vdW-DF2 it had the lowest surface energy of 9 endings of 5 low-index faces that aren't polar, each in its smallest cell, at chemical potentials midway between those of the film's equilibria with its two neighbouring solids. In rev-vdW-DF2's tests of this slab with Cl, CO and an adatom, a finer k-mesh than the energies' moved an energy of adsorption by up to 0.03 eV (2.3%), a wider cell (where the site was the same) by 0.04 eV (2.8%), and more held layers by 0.11 eV (7.6%), where the percentages are of those energies' mean size.", "method": "Plane-wave PAW DFT in our DFT code. rev-vdW-DF2 made the structures and vibrations, from starts that learned potentials proposed, and r²SCAN+rVV10, optB88-vdW and RPBE are single points on those structures. optB88-vdW is close kin to rev-vdW-DF2, so their agreement shows little. RPBE has no dispersion, so it binds large fragments too weakly, to the slab and to each other. A star marks what is adsorbed. Energies are electronic, with no zero-point energy unless they say so. PET-MAD ran with D3 dispersion. The slab is Al48Sc16, with its lowest 32 atoms held, in a cell of 1.16 nm² by 27.5 Å, with a dipole correction. Its k-mesh is 2×2 shifted for structures and 3×3 shifted for energies, which are extrapolated from a Gaussian smearing of 0.2 eV. Each energy had a search for lower electronic states. rev-vdW-DF2's also tested for a magnet, and the other methods have spin only where it found one. In a bond or a structure the slab's atoms are marked (s) and the layer's (l), and z is from the slab's highest atom under the layer alone. Atoms count as bonded within 1.22 times the sum of their covalent radii plus 0.1 Å, and hollows of different stacking aren't told apart. Wavenumbers are with the slab held still, so by the reduced mass the stretch of a bond to one of its atoms is too low, by up to about half where that atom is much the lighter. The layer is held still too, so the stretch of a heavy atom's bond to one of its light atoms can be several times too low. The layer's copies are spectators, and whatever the equation names is added to them. Every structure has that same count, which stay whole on the slab but are arranged anew, and its energy is taken against the layer alone, as its own search arranged it, which needn't be the lowest way. What is added can squeeze the spectators into the rest of a small cell, which can cost more than on a wide face at this coverage. Only a metal atom that is added, bare or in a complex, may bond to spectators, and not if one of its ligands is their like. Any other bond to one counts as another species, and so as another step. Whether such a layer would form, or last at a process's temperature, isn't tested here. Each reactant and product is at its lowest found, in a cell of its own with the whole layer. But AlI3* was sought by landing the free molecule, so a lower form may lie behind a barrier. A path may pass through such a form, and the values still count from the given one.", "the_layer_alone_in_rev-vdW-DF2": {"copies_by_their_bonds": {"I to 2 Al and 1 Sc": 4, "I to 1 Al and 1 Sc": 2}}, "search": "The learned potential PET-MAD began 36 scans and 80 guesses with the bonds half made, tried tops in 64 further arrangements of the spectators, and refined the lowest.", "known_errors": ["Against 15 barriers of small molecules on Ru, Rh, Ir and NiAl, derived from measurements (three are those of functionals that match molecular beams, one of them RPBE), the mean absolute error was 0.41 eV (46% of the mean size) in rev-vdW-DF2, 0.50 (55%) in r²SCAN+rVV10, 0.35 (39%) in optB88-vdW and 0.16 (18%) in RPBE. On average rev-vdW-DF2 put the 7 from the gas 0.56 eV (77%) too low, the 5 splittings on the surface 0.29 eV (31%) too low and the 3 recombinations 0.28 eV (22%) too high. In rev-vdW-DF2, 29 differences between them of over 0.2 eV (0.87 on average) were 58% off, and 86% had the right sign. So rev-vdW-DF2 missed our pass mark (0.2 eV and 25%, with differences under 50% off and 85% right in sign). RPBE met it. Trends between faces are barely tested. No measured case had a halogen, a precursor or a large ligand, or was on Mo or a silicide.", "In all 26 whole reactions that were checked against tabulated enthalpies (of metal halides, carbonyls and RuO₄), all four methods put the way from the gaseous precursor to the film too far uphill, by a mean 1.6 to 1.9 eV a molecule (47% to 57% of the mean size). Their spread doesn't show this error, and how it's shared among the steps is unknown.", "That check is of clean faces. Among spectators only two values were checked, water's binding among O on Ru and CO's barrier to burning among O on Rh (with 0.44 of a layer, against the measured 0.5), and the mean absolute error was 0.18 eV (20% of the mean size) in rev-vdW-DF2, 0.33 (37%) in r²SCAN+rVV10, 0.18 (21%) in optB88-vdW and 0.27 (30%) in RPBE. These are too few for a pass.", "A lower arrangement may exist. A fragment that is no step's reactant has seldom had such a start.", "Of 161 random states and tops on covered faces, a search twice as long from another seed found one lower by over 0.1 eV for 29 (18%), by 1.12 eV at most, and only a higher one for 25. It found one for 1 of the 2 that had none.", "In 14 random cases with no spin in the narrower cells, VASP's r²SCAN+rVV10 gave the saddles' heights over their two ends within 0.008 eV of this program's on average (1.0% of their mean size), and 0.04 eV at worst."], "outcome": "Its barrier is unknown, which doesn't show that the step is slow. At the top that was found, a spectator had reacted or been pushed off, or an atom of the slab had left its site. That may mean that the layer leaves it no room or reacts with it, or only that the search failed.", "doubts": ["Some of these results are doubtful; see the notes after them."], "notes_on_the_results": {"doubts": ["In rev-vdW-DF2 3 of 4 starts of AlI3* didn't stay as they were. The lowest of those bonded to a spectator, or changed or pushed off one, 0.40 eV below the given state, which may be short-lived."]}, "run_times": ["a search for a fragment's layers with the learned potential PET-MAD (76 atoms): 1,589 s on 16 vCPUs (AMD EPYC).", "anneals by molecular dynamics, and relaxations with a learned potential, and not DFT (70 atoms): 92 s on one shared H100.", "relaxations with a learned potential, and not DFT (70 atoms): 1 s on one shared H100.", "rev-vdW-DF2 relaxation of a slab in our DFT code, 4 runs (70 atoms): 42 to 53 s each on 16 vCPUs (AMD EPYC).", "rev-vdW-DF2 single point on a slab in our DFT code, with a search for lower electronic states, 4 runs (70 to 74 atoms): 21 to 315 s each on 16 vCPUs (AMD EPYC, Intel Xeon).", "a search for a fragment's poses with the learned potential PET-MAD (68 atoms): 763 s on 16 vCPUs (AMD EPYC).", "a search for a step's saddles with the learned potential PET-MAD, 2 runs (68 to 74 atoms): 686 to 826 s each on 16 vCPUs (AMD EPYC).", "a search for a fragment's poses among spectators with the learned potential PET-MAD (74 atoms): 329 s on 16 vCPUs (Intel Xeon).", "rev-vdW-DF2 search for a saddle and its ends in our DFT code, with the learned potential PET-MAD choosing the steps (74 atoms): 457 s on 16 vCPUs (Intel Xeon).", "r²SCAN+rVV10 single point on a slab in our DFT code, with a search for lower electronic states, 2 runs (70 to 74 atoms): 94 to 138 s each on 16 vCPUs (AMD EPYC, Intel Xeon).", "optB88-vdW single point on a slab in our DFT code, with a search for lower electronic states, 2 runs (70 to 74 atoms): 25 to 63 s each on 16 vCPUs (AMD EPYC, Intel Xeon).", "RPBE single point on a slab in our DFT code, with a search for lower electronic states, 2 runs (70 to 74 atoms): 24 to 33 s each on 16 vCPUs (AMD EPYC, Intel Xeon).", "rev-vdW-DF2 force constants of an adsorbate by finite differences in our DFT code (74 atoms): 205 s on 16 vCPUs (AMD EPYC)."]}